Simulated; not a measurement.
{"material": "amorphous Ho₂O₃ on monolayer WSe₂", "family": "amorphous insulators on monolayer channels", "design": {"channel": "WSe2", "host": "Ho", "guest": null, "share": 0.4, "nitrogen": 0}, "what": "one periodic stack of partly crystallised Ho₂O₃ and monolayer WSe₂, with two interfaces", "formula": "Ho46W12H8O73Se24", "method": "A stack is periodic, with one perfect trigonal prismatic sheet of 12 formula units between the two faces of a film of the insulator. The film was melted and quenched alone by the learned potential PET-MAD, with every mass set to 25 u, and four hydrogens on each face, which extra anions balance (two H₂O in an oxide). Restraints kept it within 21 Å, the anions apart, and each hydrogen on an anion near its face. That potential, with D3's dispersion, laid the sheet on the film and set the stack's height. Then r²SCAN+rVV10 relaxed its atoms for up to about eight steps at Γ, and r²SCAN at one other k-point lined up the sheet and the film's middle by the potentials at their atoms. The insulator's edges are medians over 6 cells of the glass alone, which PET-MAD quenched and r²SCAN relaxed. They are from PBE0 with 1/ε∞ of exact exchange, in one snapshot of PET-MAD's zero-point and 300 K vibrations. The sheet is cut from the 2H crystal, as r²SCAN+rVV10 relaxes that. Its edges are the free sheet's in HSE06, each moved as spin–orbit coupling moves r²SCAN's. The code is our DFT code, but for the crystal, the spin–orbit shifts and the glass's ε∞, which are VASP's.", "check_against_measurements": {"summary": "This method failed its check, against 20 barriers for holes by photoemission on MoS₂ and WS₂ of one or more layers. A change of insulator was 1.31 eV off (root mean square), where 0.5 was allowed and predicting no change gives 1.28. The values were 1.0 eV off, and the worst, one each of TiO₂ and ZnO, 2.5 eV. Three changes of channel on silica were 0.95 eV off, against 0.57. Six conduction edges by internal photoemission were from 0.4 eV too low to 1.4 eV too high. These figures are from before hydrogen was tethered to the anions in the melt. The channel's gap, which the barrier for electrons subtracts, is unchecked, as are the density, the permittivity and the bonds.", "properties": {}}, "known_limit": "Where our DFT code holds a lanthanide's 4f shell in the core, it uses pslibrary's PAW files with an added f projector. That projector was set by agreement with VASP, so a repeat in VASP isn't wholly independent.", "caveats": ["The barriers rest on the dipoles of the film's faces, which the potential and the assumed amount of hydrogen set, and the standard errors leave that out. The potential feels no long-range field, and nothing keeps a film unpolarised. So a stack's barriers are for the film's middle, between faces whose own can differ by 2 eV. An insulator that is grown on a sheet may meet it quite differently, and its screening of the sheet's gap isn't included.", "A stack has a gap if r²SCAN gives it over 0.3 eV at its one k-point. The others are averaged in, and the mean is unsound if they are the majority.", "The learned potential treated Ho as Y. DFT has Ho with its 4f shell in the core, so the edges leave out any 4f levels.", "By our own rule, a cell is partly crystallised if its cations' strongest Bragg peak is over half a perfect crystal's. Glassy ones have 0.15 to 0.4 of it, and some lie between.", "The hybrid's gaps of these glasses can miss those of real films by about 2 eV either way. Silica's is 9.9 eV against a measured 8.9 (Afanas'ev and Stesmans, 2000).", "The quick quench leaves defects in some films, such as molecules of water, or silicon with under four anions."], "this_stack": {"electron_barrier_ev": 2.05, "hole_barrier_ev": 1.431, "r2scan_gap_at_one_k_point_ev": 2.078}, "mean_of_all_stacks": {"electron_barrier_ev": 2.471, "hole_barrier_ev": 1.01, "percent_with_a_gap": 100.0}, "partly_crystallised": true, "strongest_bragg_peak_of_the_cations": 0.785, "closest_pair_across_without_hydrogen": {"atoms": "Se–O", "angstrom": 3.03}, "hydrogens_on_no_anion": 0, "oxygens_with_two_or_more_hydrogens": 0, "quench_ps": 14.7, "structure_from_learned_potential": {"lattice_angstrom": [[11.424, 0.0, 0.0], [-5.712, 9.894, 0.0], [0.0, 0.0, 25.825]], "sites_fractional": [["W", 0.1585, 0.6571, 0.0607], ["Se", 0.8224, 0.3224, 0.996], ["Se", 0.8232, 0.3227, 0.1244], ["W", 0.3232, 0.9915, 0.061], ["Se", 0.9904, 0.6559, 0.9962], ["Se", 0.9878, 0.6554, 0.1218], ["W", 0.1556, 0.1564, 0.0608], ["Se", 0.8223, 0.8231, 0.9958], ["Se", 0.8241, 0.8246, 0.1251], ["W", 0.3237, 0.49, 0.0617], ["Se", 0.9898, 0.1571, 0.9956], ["Se", 0.9884, 0.1566, 0.125], ["W", 0.4895, 0.8238, 0.0608], ["Se", 0.1592, 0.4909, 0.9975], ["Se", 0.156, 0.4899, 0.1255], ["W", 0.4885, 0.3226, 0.0614], ["Se", 0.1576, 0.9912, 0.996], ["Se", 0.1554, 0.9897, 0.1253], ["W", 0.6568, 0.6579, 0.0608], ["Se", 0.3232, 0.3238, 0.997], ["Se", 0.3211, 0.3218, 0.1259], ["W", 0.8229, 0.99, 0.0603], ["Se", 0.4893, 0.6564, 0.9967], ["Se", 0.4909, 0.6578, 0.1252], ["W", 0.6556, 0.1565, 0.0606], ["Se", 0.3234, 0.8244, 0.9963], ["Se", 0.3225, 0.8248, 0.1253], ["W", 0.8202, 0.4876, 0.0598], ["Se", 0.4893, 0.1573, 0.9965], ["Se", 0.4903, 0.1571, 0.1255], ["W", 0.9898, 0.8255, 0.0598], ["Se", 0.6536, 0.4887, 0.9967], ["Se", 0.6556, 0.4909, 0.1248], ["W", 0.9902, 0.3235, 0.0604], ["Se", 0.6558, 0.9897, 0.9961], ["Se", 0.6563, 0.9899, 0.1248], ["O", 0.1135, 0.1722, 0.2543], ["O", 0.8225, 0.5874, 0.3209], ["O", 0.3622, 0.72, 0.6061], ["O", 0.0316, 0.7105, 0.2395], ["O", 0.8158, 0.2903, 0.3212], ["Ho", 0.5209, 0.3332, 0.7557], ["Ho", 0.367, 0.7225, 0.5197], ["Ho", 0.9395, 0.1994, 0.8469], ["Ho", 0.615, 0.4978, 0.6349], ["Ho", 0.1419, 0.9822, 0.7841], ["Ho", 0.9133, 0.8051, 0.2896], ["O", 0.1682, 0.248, 0.4807], ["Ho", 0.8127, 0.9383, 0.3897], ["O", 0.6944, 0.068, 0.5984], ["Ho", 0.4785, 0.2568, 0.4078], ["O", 0.692, 0.6885, 0.431], ["O", 0.4911, 0.2895, 0.6688], ["Ho", 0.0683, 0.38, 0.5135], ["O", 0.0572, 0.1616, 0.6912], ["O", 0.0381, 0.3598, 0.79], ["O", 0.4938, 0.2629, 0.494], ["Ho", 0.3912, 0.3759, 0.5166], ["O", 0.0575, 0.1073, 0.8142], ["O", 0.0545, 0.4023, 0.6018], ["O", 0.6257, 0.8494, 0.7205], ["O", 0.7276, 0.391, 0.235], ["O", 0.0652, 0.6978, 0.6031], ["Ho", 0.8405, 0.6245, 0.4076], ["Ho", 0.0673, 0.7293, 0.5148], ["O", 0.8307, 0.6238, 0.6564], ["Ho", 0.8142, 0.2912, 0.7553], ["O", 0.4808, 0.9452, 0.3076], ["Ho", 0.6167, 0.4871, 0.276], ["O", 0.1811, 0.976, 0.6362], ["Ho", 0.4714, 0.6123, 0.7344], ["O", 0.5055, 0.6126, 0.6489], ["O", 0.7175, 0.3872, 0.4194], ["O", 0.4688, 0.9562, 0.6657], ["Ho", 0.0416, 0.0543, 0.5175], ["O", 0.0113, 0.4027, 0.8933], ["Ho", 0.3062, 0.1796, 0.2848], ["O", 0.1559, 0.6456, 0.319], ["O", 0.0758, 0.7379, 0.4241], ["O", 0.362, 0.7248, 0.7666], ["Ho", 0.2786, 0.855, 0.2667], ["O", 0.6049, 0.8245, 0.5373], ["Ho", 0.9225, 0.1775, 0.6299], ["Ho", 0.7397, 0.7303, 0.5132], ["O", 0.8595, 0.958, 0.4753], ["O", 0.9673, 0.5206, 0.7145], ["O", 0.3959, 0.4139, 0.2681], ["Ho", 0.7059, 0.3882, 0.5113], ["O", 0.3812, 0.0274, 0.4043], ["Ho", 0.5903, 0.8464, 0.6289], ["O", 0.2484, 0.4809, 0.7076], ["O", 0.5983, 0.8091, 0.3558], ["O", 0.8017, 0.0955, 0.7818], ["O", 0.8427, 0.9518, 0.3001], ["O", 0.9377, 0.8445, 0.3745], ["O", 0.3945, 0.4222, 0.7815], ["O", 0.8238, 0.2671, 0.6731], ["O", 0.6327, 0.542, 0.7271], ["Ho", 0.9475, 0.4988, 0.2838], ["Ho", 0.2639, 0.5056, 0.2779], ["Ho", 0.1764, 0.2986, 0.399], ["O", 0.3915, 0.0717, 0.241], ["O", 0.3058, 0.5106, 0.5312], ["Ho", 0.9633, 0.8313, 0.6338], ["O", 0.6004, 0.5281, 0.5486], ["Ho", 0.5, 0.9411, 0.7478], ["Ho", 0.9277, 0.49, 0.6322], ["O", 0.3158, 0.943, 0.7955], ["Ho", 0.8516, 0.9703, 0.73], ["O", 0.9579, 0.8487, 0.5494], ["O", 0.2893, 0.8666, 0.5342], ["O", 0.5957, 0.1716, 0.7388], ["Ho", 0.6317, 0.8578, 0.2728], ["O", 0.8297, 0.2804, 0.498], ["O", 0.9612, 0.8529, 0.7367], ["Ho", 0.4957, 0.9273, 0.3905], ["O", 0.0254, 0.6463, 0.8079], ["Ho", 0.4858, 0.618, 0.4008], ["O", 0.2491, 0.1658, 0.3692], ["Ho", 0.8324, 0.2696, 0.4074], ["Ho", 0.6149, 0.1807, 0.6478], ["Ho", 0.6014, 0.1604, 0.2739], ["O", 0.6941, 0.6988, 0.2578], ["Ho", 0.1461, 0.5757, 0.7616], ["Ho", 0.7432, 0.0535, 0.515], ["Ho", 0.8822, 0.4959, 0.8611], ["O", 0.0503, 0.3997, 0.4241], ["O", 0.2841, 0.5041, 0.3604], ["O", 0.8033, 0.6095, 0.8926], ["Ho", 0.2841, 0.5003, 0.6202], ["O", 0.1601, 0.9342, 0.3028], ["O", 0.1406, 0.5954, 0.4967], ["O", 0.9563, 0.1612, 0.3719], ["O", 0.7457, 0.4274, 0.7907], ["O", 0.9513, 0.1532, 0.5499], ["O", 0.3884, 0.7174, 0.2403], ["O", 0.0548, 0.3936, 0.2579], ["O", 0.4158, 0.4121, 0.4277], ["O", 0.3888, 0.7294, 0.432], ["O", 0.8474, 0.6063, 0.4941], ["O", 0.2811, 0.1598, 0.7451], ["O", 0.7185, 0.3748, 0.5993], ["O", 0.8331, 0.9336, 0.6446], ["Ho", 0.9204, 0.1745, 0.2861], ["Ho", 0.8534, 0.619, 0.7443], ["Ho", 0.2777, 0.8536, 0.6158], ["O", 0.6901, 0.0499, 0.4269], ["O", 0.2918, 0.3113, 0.5966], ["Ho", 0.1847, 0.296, 0.7587], ["Ho", 0.1649, 0.9443, 0.3842], ["O", 0.523, 0.283, 0.3191], ["O", 0.7761, 0.2566, 0.858], ["O", 0.7212, 0.0707, 0.2463], ["Ho", 0.172, 0.6107, 0.4049], ["Ho", 0.2637, 0.1771, 0.6591], ["H", 0.1326, 0.22, 0.2218], ["H", 0.3974, 0.7054, 0.2037], ["H", 0.7367, 0.393, 0.1979], ["H", 0.0106, 0.7021, 0.203], ["H", 0.2849, 0.8554, 0.8111], ["H", 0.7439, 0.6429, 0.9007], ["H", 0.6816, 0.2026, 0.8501], ["H", 0.1059, 0.4583, 0.9005]]}, "structure_after_r2scan": {"lattice_angstrom": [[11.424, 0.0, 0.0], [-5.712, 9.894, 0.0], [0.0, 0.0, 25.825]], "sites_fractional": [["W", 0.1237, 0.5885, 0.0632], ["Se", 0.7903, 0.2554, 0.9975], ["Se", 0.7891, 0.2555, 0.1276], ["W", 0.2906, 0.9239, 0.0623], ["Se", 0.9576, 0.5879, 0.9979], ["Se", 0.9548, 0.5873, 0.1262], ["W", 0.1229, 0.0895, 0.0627], ["Se", 0.7901, 0.7565, 0.9975], ["Se", 0.7912, 0.7563, 0.1275], ["W", 0.2908, 0.4222, 0.0638], ["Se", 0.9562, 0.09, 0.9981], ["Se", 0.9563, 0.0892, 0.1277], ["W", 0.4565, 0.7559, 0.0631], ["Se", 0.1254, 0.4226, 0.9993], ["Se", 0.1236, 0.4222, 0.1284], ["W", 0.4554, 0.2545, 0.0626], ["Se", 0.1233, 0.9232, 0.9976], ["Se", 0.1231, 0.9229, 0.127], ["W", 0.624, 0.5908, 0.0625], ["Se", 0.2896, 0.2562, 0.9982], ["Se", 0.2896, 0.2539, 0.1281], ["W", 0.79, 0.9222, 0.0628], ["Se", 0.4559, 0.5891, 0.9984], ["Se", 0.4578, 0.5899, 0.1281], ["W", 0.6234, 0.0893, 0.0626], ["Se", 0.2896, 0.7554, 0.9983], ["Se", 0.2889, 0.7575, 0.1273], ["W", 0.7885, 0.421, 0.0619], ["Se", 0.4573, 0.0896, 0.9974], ["Se", 0.4573, 0.0892, 0.1273], ["W", 0.9562, 0.7557, 0.0619], ["Se", 0.6218, 0.4221, 0.9978], ["Se", 0.621, 0.4226, 0.1263], ["W", 0.9566, 0.2564, 0.0631], ["Se", 0.6229, 0.9217, 0.9982], ["Se", 0.6236, 0.9228, 0.1277], ["O", 0.1251, 0.1957, 0.2594], ["O", 0.8361, 0.6116, 0.3241], ["O", 0.368, 0.7351, 0.6071], ["O", 0.0404, 0.731, 0.2412], ["O", 0.8282, 0.3136, 0.3233], ["Ho", 0.5271, 0.3514, 0.7504], ["Ho", 0.3766, 0.7468, 0.5219], ["Ho", 0.9419, 0.2055, 0.836], ["Ho", 0.625, 0.5159, 0.6321], ["Ho", 0.1529, 0.0003, 0.7619], ["Ho", 0.9243, 0.8266, 0.2933], ["O", 0.1777, 0.2754, 0.4796], ["Ho", 0.8239, 0.9617, 0.3914], ["O", 0.7078, 0.0876, 0.5969], ["Ho", 0.4894, 0.2808, 0.4085], ["O", 0.7055, 0.7127, 0.4334], ["O", 0.4999, 0.3076, 0.6635], ["Ho", 0.0794, 0.4034, 0.5126], ["O", 0.0741, 0.1776, 0.6843], ["O", 0.0428, 0.3721, 0.7841], ["O", 0.5045, 0.2863, 0.4937], ["Ho", 0.4023, 0.3999, 0.5149], ["O", 0.0516, 0.1114, 0.7977], ["O", 0.0649, 0.4227, 0.6], ["O", 0.6324, 0.8621, 0.7174], ["O", 0.7426, 0.416, 0.2394], ["O", 0.0731, 0.7189, 0.6034], ["Ho", 0.8551, 0.6512, 0.4103], ["Ho", 0.0807, 0.7562, 0.5167], ["O", 0.8383, 0.6385, 0.6532], ["Ho", 0.8186, 0.3081, 0.7499], ["O", 0.495, 0.9696, 0.3105], ["Ho", 0.6298, 0.5091, 0.2804], ["O", 0.1866, 0.9781, 0.6575], ["Ho", 0.4772, 0.6291, 0.7296], ["O", 0.511, 0.6257, 0.6456], ["O", 0.7301, 0.4131, 0.4206], ["O", 0.4859, 0.9742, 0.6622], ["Ho", 0.0521, 0.0811, 0.5158], ["O", 0.0058, 0.3948, 0.8895], ["Ho", 0.3185, 0.2037, 0.2885], ["O", 0.172, 0.6735, 0.3212], ["O", 0.0888, 0.7641, 0.4263], ["O", 0.3666, 0.742, 0.7593], ["Ho", 0.2928, 0.8796, 0.2716], ["O", 0.614, 0.8446, 0.5372], ["Ho", 0.9339, 0.1981, 0.6277], ["Ho", 0.7542, 0.7554, 0.5145], ["O", 0.8677, 0.9789, 0.4767], ["O", 0.9731, 0.535, 0.7107], ["O", 0.4064, 0.4374, 0.274], ["Ho", 0.7165, 0.4133, 0.5104], ["O", 0.3933, 0.0523, 0.4042], ["Ho", 0.6, 0.8657, 0.6268], ["O", 0.2541, 0.4969, 0.7035], ["O", 0.6099, 0.8334, 0.3594], ["O", 0.8014, 0.1104, 0.7727], ["O", 0.8548, 0.9748, 0.3035], ["O", 0.9493, 0.8678, 0.3768], ["O", 0.4018, 0.4432, 0.777], ["O", 0.8333, 0.2875, 0.6688], ["O", 0.6398, 0.557, 0.7227], ["Ho", 0.9605, 0.5224, 0.2876], ["Ho", 0.2803, 0.5373, 0.2837], ["Ho", 0.189, 0.3253, 0.3991], ["O", 0.4045, 0.0954, 0.2452], ["O", 0.3185, 0.5354, 0.5296], ["Ho", 0.9726, 0.8472, 0.6348], ["O", 0.611, 0.5498, 0.5466], ["Ho", 0.5132, 0.9598, 0.7431], ["Ho", 0.9352, 0.5073, 0.6288], ["O", 0.3162, 0.9554, 0.7806], ["Ho", 0.8566, 0.9834, 0.726], ["O", 0.9804, 0.8813, 0.5505], ["O", 0.2993, 0.8908, 0.5403], ["O", 0.6029, 0.1905, 0.7331], ["Ho", 0.6445, 0.8813, 0.277], ["O", 0.8409, 0.3048, 0.4981], ["O", 0.9537, 0.8566, 0.7302], ["Ho", 0.5086, 0.9524, 0.3931], ["O", 0.0251, 0.6468, 0.8051], ["Ho", 0.4981, 0.6456, 0.4056], ["O", 0.2614, 0.1901, 0.3716], ["Ho", 0.8449, 0.2946, 0.4091], ["Ho", 0.6257, 0.1991, 0.6438], ["Ho", 0.614, 0.1828, 0.278], ["O", 0.7055, 0.7209, 0.2628], ["Ho", 0.1509, 0.5882, 0.7574], ["Ho", 0.755, 0.0762, 0.5147], ["Ho", 0.8837, 0.4931, 0.8563], ["O", 0.0617, 0.426, 0.4244], ["O", 0.2985, 0.5352, 0.3652], ["O", 0.7978, 0.5817, 0.9034], ["Ho", 0.2927, 0.5163, 0.6172], ["O", 0.1721, 0.9568, 0.3061], ["O", 0.1534, 0.6215, 0.4979], ["O", 0.9671, 0.1845, 0.3747], ["O", 0.748, 0.4407, 0.7878], ["O", 0.9614, 0.1776, 0.5479], ["O", 0.4063, 0.7436, 0.2444], ["O", 0.0721, 0.4185, 0.2643], ["O", 0.4276, 0.4358, 0.4276], ["O", 0.4007, 0.7581, 0.4347], ["O", 0.8612, 0.633, 0.4964], ["O", 0.2991, 0.194, 0.7382], ["O", 0.7273, 0.3939, 0.5968], ["O", 0.8407, 0.9522, 0.642], ["Ho", 0.932, 0.1971, 0.2899], ["Ho", 0.8578, 0.6301, 0.7403], ["Ho", 0.2844, 0.8654, 0.6208], ["O", 0.7031, 0.0755, 0.4274], ["O", 0.2917, 0.3221, 0.591], ["Ho", 0.194, 0.3149, 0.7518], ["Ho", 0.1766, 0.9699, 0.3866], ["O", 0.5353, 0.306, 0.3214], ["O", 0.7782, 0.26, 0.8492], ["O", 0.7334, 0.0931, 0.2499], ["Ho", 0.1853, 0.6376, 0.4078], ["Ho", 0.2765, 0.1932, 0.6537], ["H", 0.1534, 0.2632, 0.2324], ["H", 0.4129, 0.7283, 0.2079], ["H", 0.7516, 0.4201, 0.2022], ["H", 0.0167, 0.7228, 0.2051], ["H", 0.2835, 0.8685, 0.7972], ["H", 0.7199, 0.5898, 0.8955], ["H", 0.6843, 0.209, 0.8401], ["H", 0.0999, 0.4527, 0.8974]]}, "definitions": "The barrier for holes is the channel's valence edge less the insulator's, and that for electrons is the insulator's conduction edge less the channel's. By our own rule, the glass's valence edge passes over one filled level for every 20 anions, which in oxides usually puts it 0.2 to 0.7 eV under the highest, and with nitrogen can put it further. Its conduction edge passes over up to as many empty levels that are spread over fewer than ten atoms.", "run_times": ["r²SCAN and HSE06 on the channel in our DFT code, 2 runs (3 to 12 atoms): 24 to 45 s each on 16 vCPUs (AMD EPYC, Intel Xeon).", "melt, quench and vibrations of the glass with PET-MAD, 6 runs (95 atoms): 888 to 1,069 s each on 4 vCPUs (Intel Xeon).", "r²SCAN relaxation of the glass in our DFT code, 6 runs (95 atoms): 86 to 418 s each on 16 vCPUs (AMD EPYC).", "levels of the glass in our DFT code, once with HSE06 and twice with dielectric-dependent PBE0, 6 runs (95 atoms): 182 to 625 s each on 16 vCPUs (AMD EPYC, Intel Xeon).", "melt and quench of the film with PET-MAD, 16 runs (127 atoms): 2,087 to 2,541 s each on 4 vCPUs (AMD EPYC).", "relaxation of the sheet on the film with PET-MAD and D3, 16 runs (163 atoms): 475 to 734 s each on 4 vCPUs (AMD EPYC).", "r²SCAN+rVV10 relaxation of the stack in our DFT code, 16 runs (163 atoms): 100 to 213 s each on 16 vCPUs (AMD EPYC, Intel Xeon)."]}